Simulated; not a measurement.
{"formula": "Mn2AsO6", "space_group": "P4_2/mnm", "property": "magnetic ground state among collinear orders", "method": {"name": "r²SCAN+U (U = 1.7 eV on Mn)", "program": "dft", "known_error": "On oxides and halides with a U in our tests, it told rightly whether a magnet has a net moment or is an antiferromagnet in 158 of 184, missed measured ordered moments by 0.3 μB on average, and gave an order to 10 of 11 that really have none. Its competing phases and elements may have used any of our builds. Put on one zero, their energies agreed within 0.13 meV per atom in nine of ten, but about one magnetic run in fifty ended in another state."}, "notes": ["The moments are spins alone, and a site's is that within a sphere whose radius is about 0.4 of its atom's shortest bond.", "A label such as O2 counts that element's sites, in the structure's order.", "The polarisation is averaged over about 0.1 eV.", "Another structure of this formula, one from Alexandria in space group P321, lies 9 meV per atom below the crystal."], "caution": "Some of these results are doubtful; see the notes after them.", "values": {"magnetic_order": "ferromagnetic", "kind_of_order_is_decided_in_this_method": true, "net_moment_μB_per_formula_unit": 7.0, "magnetisation_T": 0.94, "site_moments_μB": {"Mn": 3.09, "As": 0.03, "O2": -0.04}, "spin_polarisation_at_fermi_level_percent": 100, "whole_band_gap_of_the_insulating_spin_eV": 2.1, "list_of_orders": [{"order": "parallel spins", "energy_meV_per_magnetic_atom": 0}, {"order": "spins opposed in all of the Mn–Mn pairs at 2.88 Å, none at 3.48 Å and all at 5.79 Å", "energy_meV_per_magnetic_atom": 27}, {"order": "spins opposed in none of the Mn–Mn pairs at 2.88 Å, 1/4 at 3.48 Å and none at 5.79 Å", "energy_meV_per_magnetic_atom": 39}, {"order": "spins opposed in all of the Mn–Mn pairs at 2.88 Å, half at 3.48 Å and all at 5.79 Å", "energy_meV_per_magnetic_atom": 42}]}, "structure": {"cell": {"a": 4.476, "c": 8.671}, "sites": [["Mn", "4e", 0, 0, 0.3338], ["As", "2a", 0, 0, 0], ["O", "4f", 0.2974, 0.2974, 0], ["O", "8j", 0.3121, 0.3121, 0.3398]], "relaxed_in": "r²SCAN+U (U = 1.7 eV on Mn)", "starting_structure": "a calculated one from the Alexandria database"}, "ground_state": {"method": "r²SCAN+U", "program": "dft", "energy_above_hull_meV_per_atom": 26}, "notes_on_the_results": {"notes": ["By their coarse meshes of k-points, the list's energies can be several meV off.", "This is the lowest state found from 14 collinear starts. The list's distances and energies, per Mn, are from rougher runs with fewer k-points, on the structure relaxed from parallel spins. With the two compared states relaxed and with the full k-points, the best other state (spins opposed in all of the pairs at 2.88 Å, half at 3.48 Å and all at 5.79 Å) lies 12.1 meV per Mn higher. The list leaves out further states, from +43 up.", "The best other state, which lay at +42 meV per Mn in the rougher runs, has relaxed into a structure that differs from the ground state's by a strain of up to 2.2% and shifts of up to 0.04 Å. A start with parallel spins that is relaxed from there reaches no clearly lower form.", "The electrons with a U may settle in several states, and this is the lowest that a search found in this cell.", "It is a half-metal, with its gap in the minority spin.", "The crystal comes out as a metal with its U, which suits insulators: a U favours moments, and an order of charges or orbitals that would open a gap can be missed."]}}